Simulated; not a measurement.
{"formula": "YRuGa3", "space_group": "Pm-3m", "property": "surface energy and work function", "of": {"face": "(1 1 1)", "terminations": ["3 Ga, with Ga at 0.60 Å beneath it as cut", "3 Y, with 3 Ga at 0.77 Å beneath it as cut"]}, "method": {"name": "r²SCAN on a slab", "program": "dft", "known_error": "In our r²SCAN tests, work functions were 0.2 eV too low on average and up to 0.7 (37 faces of 16 crystals), and five elements' mean surface energies within 21% of measurement; compounds' are untested."}, "notes": ["The surface stress is rough: in our test on one face of a metal, it went from 0.8 to 1.9 N/m with the mesh and the thickness.", "The cut breaks 21.2 Y–Ga (2.95 to 3.19 Å), 11.3 Ga–Ga (2.67 to 3.22 Å), 8.5 Ru–Ga (2.65 Å) and 8.5 Y–Ru (3.19 Å) bonds per nm², for the two new faces together.", "The slab's two sides differ, so its energy and stress are their means, and any pair of numbers is in the order of the terminations.", "The slab is bare and stoichiometric. A learned potential (PET-OMat) chose its cut and starting positions, from which r²SCAN relaxed it, with its middle held. A reconstruction may have been missed, and no other thickness was tried."], "structure": {"cell": {"a": 6.387}, "sites": [["Y", "3c", 0, 0.5, 0.5], ["Ru", "3d", 0.5, 0, 0], ["Ga", "1b", 0.5, 0.5, 0.5], ["Ga", "8g", 0.2091, 0.2091, 0.2091]], "relaxed_in": "r²SCAN", "starting_structure": "a calculated one from the Materials Project", "slab": {"atoms": 45, "thickness_A": 11.1, "surface_cell": {"a": 9.03, "b": 9.03, "gamma": 60.0}}}, "values": {"mean_surface_energy_J_per_m2": 1.53, "work_function_eV": [4.38, 2.71], "mean_tensile_surface_stress_averaged_over_directions_N_per_m": 1.5, "outer_atoms_move_out_from_slab_middle_A": [{"Ga": -0.08}, {"Y": -0.26}]}, "ground_state": {"method": "r²SCAN", "program": "dft", "energy_above_hull_meV_per_atom": 12, "magnetic_order": "none"}, "notes_on_the_results": {"notes": ["Another cut of this face gives 1.56 J/m²."]}, "run_times": {"this_property": ["The learned potential PET-OMat, first guess at the structure, which DFT may not use (15 atoms): 9 s on 4 vCPUs (AMD EPYC).", "The learned potential PET-OMat, screening and relaxations of candidate slabs, 3 runs (at most 112 atoms): from 77 s (1 face) to 3.1 min (8 faces) on 16 vCPUs (AMD EPYC), summing to 6.3 min.", "r²SCAN relaxation in a fixed cell, 4 runs (cell with vacuum): from 34 s (30 atoms, 36 k-points, 5 steps) to 4.8 min (90 atoms, 12 k-points, 8 steps) on 16 vCPUs (AMD EPYC), summing to 7.2 min.", "r²SCAN single point, 6 runs: from 10 s (15 atoms, 891 k-points) to 4.1 min (90 atoms, 24 k-points, cell with vacuum) on 16 vCPUs (AMD EPYC), summing to 7.2 min.", "r²SCAN single point, 2 runs (15 atoms): 40 s (648 k-points) and 1.7 min (810 k-points) on 4 vCPUs (AMD EPYC).", "Together these used 5.7 vCPU-hours.", "These runs were for 4 cuts of its faces together."]}}